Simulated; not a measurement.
{"formula": "Y3ZrFe8", "space_group": "R3m", "property": "magnetic ground state among collinear orders", "method": {"name": "r²SCAN", "program": "dft", "known_error": "On metals of V to Ni other than oxides and halides in our tests, it told rightly whether a magnet has a net moment or is an antiferromagnet in 82 of 96, made strong magnets' net moments 14% too large on average, and gave moments to 13 of 22 that have no magnetic order. Its competing phases and elements may have used any of our builds. Put on one zero, their energies agreed within 0.13 meV per atom in nine of ten, but about one magnetic run in fifty ended in another state."}, "notes": ["The moments are spins alone, and a site's is that within a sphere whose radius is about 0.4 of its atom's shortest bond.", "A label such as Y1 counts that element's sites, in the structure's order.", "Moments that are too large can reverse the polarisation's sign, as they do in iron.", "r²SCAN puts the magnetic metals Cr, Fe and Co too low in energy beside many of their compounds, so one that has been made can seem unstable, most of all where that element is among its competing phases.", "In our tests r²SCAN made most magnetic metals' net moments too large, a few by over half. A weak moment can be several times too large, and even a large one may not be real."], "caution": "Some of these results are doubtful; see the notes after them.", "values": {"magnetic_order": "ferrimagnetic", "kind_of_order_is_decided_in_this_method": true, "net_moment_μB_per_formula_unit": 14.03, "magnetisation_T": 0.84, "site_moments_μB": {"Y1": -0.51, "Y2": -0.56, "Y3": -0.56, "Zr": -1.01, "Fe1": 2.54, "Fe2": 2.57, "Fe3": 2.56, "Fe4": 2.55}, "spin_polarisation_at_fermi_level_percent": -54, "list_of_orders": [{"order": "the ground state's order (spins opposed in none of the Fe1–Fe3 pairs at 2.55 Å, none of the Fe1–Fe4 pairs at 2.55 Å, none of the Fe2–Fe3 pairs at 2.61 Å, none of the Fe2–Fe4 pairs at 2.61 Å and all of the Fe4–Zr pairs at 2.98 Å)", "energy_meV_per_magnetic_atom": 0}, {"order": "spins opposed in none of the Fe1–Fe3 pairs at 2.55 Å, none of the Fe1–Fe4 pairs at 2.55 Å, none of the Fe2–Fe3 pairs at 2.61 Å, all of the Fe2–Fe4 pairs at 2.61 Å and all of the Fe4–Zr pairs at 2.98 Å", "energy_meV_per_magnetic_atom": 69}, {"order": "spins opposed in none of the Fe1–Fe3 pairs at 2.55 Å, all of the Fe1–Fe4 pairs at 2.55 Å, none of the Fe2–Fe3 pairs at 2.61 Å, none of the Fe2–Fe4 pairs at 2.61 Å and none of the Fe4–Zr pairs at 2.98 Å (0.4 μB on Zr)", "energy_meV_per_magnetic_atom": 73}, {"order": "spins opposed in all of the Fe1–Fe3 pairs at 2.55 Å, none of the Fe1–Fe4 pairs at 2.55 Å, none of the Fe2–Fe3 pairs at 2.61 Å, none of the Fe2–Fe4 pairs at 2.61 Å and none of the Fe4–Zr pairs at 2.98 Å (0.2 μB on Zr)", "energy_meV_per_magnetic_atom": 82}]}, "structure": {"cell": {"a": 5.154, "c": 25.287}, "sites": [["Y", "3a", 0, 0, 0], ["Y", "3a", 0, 0, 0.1251], ["Y", "3a", 0, 0, 0.5004], ["Zr", "3a", 0, 0, 0.6252], ["Fe", "3a", 0, 0, 0.3124], ["Fe", "3a", 0, 0, 0.8127], ["Fe", "9b", 0.1659, 0.8341, 0.8975], ["Fe", "9b", 0.1678, 0.8322, 0.3942]], "relaxed_in": "r²SCAN", "starting_structure": "a calculated one from the Alexandria database"}, "ground_state": {"method": "r²SCAN", "program": "dft", "energy_above_hull_meV_per_atom": 44}, "notes_on_the_results": {"notes": ["By their coarse meshes of k-points, the list's energies can be several meV off.", "The polarisation is averaged over about 0.1 eV, and is negative since it favours the minority spin.", "This is the lowest state found from 60 collinear starts. The list's distances and energies, per Fe, are from rougher runs with fewer k-points, on the structure relaxed from parallel spins. Some spins of a parallel start turned over by themselves, so there is no relaxed parallel state to compare with. The list leaves out further states, from +77 up."]}}